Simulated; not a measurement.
{"step": "CH4* → CH3* + H*", "covered_by": "CH3*, 8 in the cell, or 7.8 a nm²", "face": "IrAl(110)", "about": "Part of a network of reactions for the thermal atomic layer deposition of IrAl on itself. The slab was cut from the crystal at rev-vdW-DF2's lattice (a = 3.006 Å), and is 6.5 Å thick, with its lowest 50% of atoms held and Al and Ir outermost. In rev-vdW-DF2 it had the lowest surface energy, by only 1 to 3%, of 8 endings of 5 low-index faces that aren't polar, each in its smallest cell, at chemical potentials midway between those of the film's equilibria with its two neighbouring solids. In rev-vdW-DF2's tests of this slab with Cl, CO and an adatom, a finer k-mesh than the energies' moved an energy of adsorption by up to 0.04 eV (2.2%), a wider cell (where the site was the same) by 0.02 eV (1.0%), and more held layers by 0.08 eV (4.1%), where the percentages are of those energies' mean size.", "method": "Plane-wave PAW DFT in our DFT code. rev-vdW-DF2 made the structures and vibrations, from starts that learned potentials proposed, and r²SCAN+rVV10, optB88-vdW and RPBE are single points on those structures. optB88-vdW is close kin to rev-vdW-DF2, so their agreement shows little. RPBE has no dispersion, so it binds large fragments too weakly, to the slab and to each other. A star marks what is adsorbed. Energies are electronic, with no zero-point energy unless they say so. PET-MAD ran with D3 dispersion. The slab is Al32Ir32, with its lowest 32 atoms held, in a cell of 1.02 nm² by 25 Å, with a dipole correction. Its k-mesh is 2×2 shifted for structures and 3×3 for energies, which are extrapolated from a Gaussian smearing of 0.2 eV. Each energy had a search for lower electronic states. rev-vdW-DF2's also tested for a magnet, and the other methods have spin only where it found one. In a bond or a structure the slab's atoms are marked (s) and the layer's (l), and z is from the slab's highest atom under the layer alone. Atoms count as bonded within 1.22 times the sum of their covalent radii plus 0.1 Å, and hollows of different stacking aren't told apart. Wavenumbers are with the slab held still, so by the reduced mass the stretch of a bond to one of its atoms is too low, by up to about half where that atom is much the lighter. The layer is held still too, so the stretch of a heavy atom's bond to one of its light atoms can be several times too low. The layer's copies are spectators, and whatever the equation names is added to them. Every structure has that same count, which stay whole on the slab but are arranged anew, and its energy is taken against the layer alone, as its own search arranged it, which needn't be the lowest way. What is added can squeeze the spectators into the rest of a small cell, which can cost more than on a wide face at this coverage. Only a metal atom that is added, bare or in a complex, may bond to spectators, and not if one of its ligands is their like. Any other bond to one counts as another species, and so as another step. Whether such a layer would form, or last at a process's temperature, isn't tested here. Each reactant and product is at its lowest found, in a cell of its own with the whole layer.", "the_layer_alone_in_rev-vdW-DF2": {"copies_by_their_bonds": {"C to 1 Ir": 8}}, "search": "The learned potential PET-MAD began 18 scans and 40 guesses with the bonds half made, tried tops in 112 further arrangements of the spectators, and refined the lowest. DFT tried 3 of its lowest paths, and a lower one may exist. Moves between sites, of the spectators too, are taken to be faster than the step.", "known_errors": ["Against 15 barriers of small molecules on Ru, Rh, Ir and NiAl, derived from measurements (three are those of functionals that match molecular beams, one of them RPBE), the mean absolute error was 0.41 eV (46% of the mean size) in rev-vdW-DF2, 0.50 (55%) in r²SCAN+rVV10, 0.35 (39%) in optB88-vdW and 0.16 (18%) in RPBE. On average rev-vdW-DF2 put the 7 from the gas 0.56 eV (77%) too low, the 5 splittings on the surface 0.29 eV (31%) too low and the 3 recombinations 0.28 eV (22%) too high. In rev-vdW-DF2, 29 differences between them of over 0.2 eV (0.87 on average) were 58% off, and 86% had the right sign. So rev-vdW-DF2 missed our pass mark (0.2 eV and 25%, with differences under 50% off and 85% right in sign). RPBE met it. Trends between faces are barely tested. No measured case had a halogen, a precursor or a large ligand, or was on Mo or a silicide.", "That check is of clean faces. Among spectators only two values were checked, water's binding among O on Ru and CO's barrier to burning among O on Rh (with 0.44 of a layer, against the measured 0.5), and the mean absolute error was 0.18 eV (20% of the mean size) in rev-vdW-DF2, 0.33 (37%) in r²SCAN+rVV10, 0.18 (21%) in optB88-vdW and 0.27 (30%) in RPBE. These are too few for a pass.", "A lower arrangement may exist. A fragment that is no step's reactant has seldom had such a start.", "Of 161 random states and tops on covered faces, a search twice as long from another seed found one lower by over 0.1 eV for 29 (18%), by 1.12 eV at most, and only a higher one for 25. It found one for 1 of the 2 that had none.", "In 14 random cases with no spin in the narrower cells, VASP's r²SCAN+rVV10 gave the saddles' heights over their two ends within 0.008 eV of this program's on average (1.0% of their mean size), and 0.04 eV at worst."], "outcome": "The top is a saddle that was converged on DFT's forces, with a negative curvature along its mode. DFT relaxations from its two sides gave the structures before and after it. Those could stop at 0.05 eV/Å, so either may be a shelf and no true minimum.", "top_above_the_reactants_eV": {"covered": {"rev-vdW-DF2": 1.88, "r²SCAN+rVV10": 1.58, "optB88-vdW": 2.1, "RPBE": 2.66, "range": "1.08 eV, 53% of their mean size (0.52 eV without RPBE)"}, "clean": {"rev-vdW-DF2": 0.64, "r²SCAN+rVV10": 0.53, "optB88-vdW": 0.77, "RPBE": 0.93}}, "top_above_the_free_molecule_eV": {"covered": {"rev-vdW-DF2": 1.77, "r²SCAN+rVV10": 1.46, "optB88-vdW": 1.94, "RPBE": 2.7, "range": "1.24 eV, 63% of their mean size (0.48 eV without RPBE)", "signs": "agree"}, "clean": {"rev-vdW-DF2": 0.52, "r²SCAN+rVV10": 0.39, "optB88-vdW": 0.61, "RPBE": 0.98}}, "top_above_the_products_eV": {"covered": {"rev-vdW-DF2": 0.65, "r²SCAN+rVV10": 0.73, "optB88-vdW": 0.64, "RPBE": 0.58, "range": "0.15 eV, 23% of their mean size (0.09 eV without RPBE)"}, "clean": {"rev-vdW-DF2": 0.73, "r²SCAN+rVV10": 0.71, "optB88-vdW": 0.77, "RPBE": 0.7}}, "reaction_energy_eV": {"covered": {"rev-vdW-DF2": 1.23, "r²SCAN+rVV10": 0.85, "optB88-vdW": 1.46, "RPBE": 2.08, "range": "1.23 eV, 88% of their mean size (0.61 eV without RPBE)", "signs": "agree"}, "clean": {"rev-vdW-DF2": -0.08, "r²SCAN+rVV10": -0.18, "optB88-vdW": 0.0, "RPBE": 0.23}}, "rise_of_the_top_from_the_clean_face_eV": {"rev-vdW-DF2": 1.24, "r²SCAN+rVV10": 1.07, "optB88-vdW": 1.33, "RPBE": 1.72, "range": "0.65 eV, 49% of their mean size (0.26 eV without RPBE)", "signs": "agree"}, "rates": {"about": "By transition-state theory, at kT/h over the highest in free energy of the top and the two sides, with no tunnelling, diffusion or count of equivalent paths. Where two fragments meet, a constant is per site, and is to be multiplied by both coverages. The adsorbate's atoms vibrate harmonically on a rigid slab, with imaginary modes and those under 50 cm⁻¹ raised to that, which understates the entropy of what is loosely bound. They leave out the layer's own vibrations and the entropy of its arrangements.", "°C": [200, 300, 400], "forward": {"rev-vdW-DF2_zero_point_change_to_the_top_eV": -0.06, "rev-vdW-DF2_prefactor_over_the_top_at_300_°C_per_s": "4.8e+09", "log10_rate_constant_per_s": {"rev-vdW-DF2": [-9.6, -6.3, -4.0], "r²SCAN+rVV10": [-6.4, -3.7, -1.8], "optB88-vdW": [-11.9, -8.2, -5.6], "RPBE": [-17.9, -13.2, -9.8], "range": [11.5, 9.5, 8.0], "range_without_RPBE": [5.5, 4.5, 3.8]}}, "backward": {"rev-vdW-DF2_zero_point_change_to_the_top_eV": -0.06, "rev-vdW-DF2_prefactor_over_the_top_at_300_°C_per_s": "2.1e+13", "log10_rate_constant_per_s": {"rev-vdW-DF2": [7.0, 8.1, 9.0], "r²SCAN+rVV10": [6.1, 7.4, 8.4], "optB88-vdW": [7.1, 8.2, 9.1], "RPBE": [7.7, 8.7, 9.5], "range": [1.6, 1.3, 1.1], "range_without_RPBE": [1.0, 0.8, 0.7]}}, "from_the_gas": {"about": "Of an ideal gas that is trapped at every collision, and then either leaves or takes this step, on 15 sites a nm². It assumes a free way to where the path begins, which may be a ready hole in the layer, so the real chance may be orders of magnitude lower.", "collisions_per_site_and_s_at_10_Pa": [20000.0, 18000.0, 17000.0], "log10_chance_per_collision_if_the_way_in_is_free": {"rev-vdW-DF2": [-21.2, -17.9, -15.5], "r²SCAN+rVV10": [-18.0, -15.2, -13.3], "optB88-vdW": [-23.0, -19.4, -16.8], "RPBE": [-31.2, -26.1, -22.6], "range": [13.2, 10.9, 9.3], "range_without_RPBE": [5.0, 4.2, 3.5]}}}, "in_rev-vdW-DF2": {"apart": {"CH4*": "it lies clear of the slab", "CH3*": "C to 1 Ir", "H*": "H to 1 Ir"}, "along_the_path": {"before": {"eV_against_the_top_on_the_structures_mesh": -1.04, "parting_C1–H3_Å": 1.1, "bonded": "it lies clear of the slab"}, "top": {"eV_against_the_top_on_the_structures_mesh": 0.0, "parting_C1–H3_Å": 1.49, "bonded": "C to 1 Ir; H to 1 Ir"}, "after": {"eV_against_the_top_on_the_structures_mesh": -0.6, "parting_C1–H3_Å": 2.41, "bonded": "C to 1 Ir; H to 1 Ir"}}, "at_the_top": {"bonds_to_the_slab_Å": {"C1–Ir(s)": [2.34], "H3–Ir(s)": [1.64]}, "own_bonds_Å": {"C1–H2": 1.09, "C1–H4": 1.1, "C1–H5": 1.09}, "bader_charge_e": -0.04, "bader_charges_e": {"C1": -0.14, "H2": 0.03, "H3": 0.01, "H4": 0.03, "H5": 0.02}, "work_function_eV": {"the_layer_alone": 4.68, "with_it": 4.28}, "wavenumbers_cm-1": "832i 171 218 283 396 445 819 880 1211 1397 1422 2050 2936 3053 3124", "to_the_nearest_spectators_Å": ["H5–H(l) 2.07", "H2–H(l) 2.15", "H5–H(l) 2.28"], "structure_Å": "C1 0.00 0.00 2.29; H2 1.05 0.24 2.44; H3 -0.95 0.84 1.51; H4 -0.56 0.51 3.09; H5 -0.20 -1.07 2.40; Ir(s) -0.38 0.44 0.02; H(l) -2.02 -2.01 2.65; H(l) 2.47 -1.36 2.61; H(l) 0.76 -3.14 2.44"}}, "run_times": ["a search for a fragment's layers with the learned potential PET-MAD (120 atoms): 3,620 s on 16 vCPUs (AMD EPYC).", "anneals by molecular dynamics, and relaxations with a learned potential, and not DFT (96 atoms): 105 s on one shared H100.", "relaxations with a learned potential, and not DFT (96 atoms): 1 s on one shared H100.", "rev-vdW-DF2 relaxation of a slab in our DFT code, 4 runs (96 atoms): 58 to 93 s each on 16 vCPUs (AMD EPYC).", "rev-vdW-DF2 single point on a slab in our DFT code, with a search for lower electronic states, 4 runs (96 to 101 atoms): 22 to 491 s each on 16 vCPUs (AMD EPYC, Intel Xeon).", "a search for a fragment's poses with the learned potential PET-MAD (69 atoms): 105 s on 16 vCPUs (Intel Xeon).", "a search for a step's saddles with the learned potential PET-MAD, 2 runs (69 to 101 atoms): 756 to 2,151 s each on 16 vCPUs (AMD EPYC, Intel Xeon).", "a search for a fragment's poses among spectators with the learned potential PET-MAD (101 atoms): 368 s on 16 vCPUs (Intel Xeon).", "rev-vdW-DF2 search for a saddle and its ends in our DFT code, with the learned potential PET-MAD choosing the steps (101 atoms): 1,412 s on 16 vCPUs (Intel Xeon).", "r²SCAN+rVV10 single point on a slab in our DFT code, with a search for lower electronic states, 2 runs (96 to 101 atoms): 116 to 210 s each on 16 vCPUs (AMD EPYC, Intel Xeon).", "optB88-vdW single point on a slab in our DFT code, with a search for lower electronic states, 2 runs (96 to 101 atoms): 48 to 120 s each on 16 vCPUs (Intel Xeon).", "RPBE single point on a slab in our DFT code, with a search for lower electronic states, 2 runs (96 to 101 atoms): 25 to 44 s each on 16 vCPUs (AMD EPYC, Intel Xeon).", "rev-vdW-DF2 force constants of an adsorbate by finite differences in our DFT code (101 atoms): 458 s on 16 vCPUs (AMD EPYC)."]}